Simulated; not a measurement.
{"material": "amorphous SiO₂/largely crystalline HfO₂ with an oxide layer of 75% Lu and 25% Ge", "family": "dipole layers between amorphous silica and largely crystalline hafnia", "design": {"dopant": "Ge", "codopant": "Lu", "share": 75}, "added_cations_1e14_per_cm2": {"Ge": 1.81, "Lu": 5.44}, "method": "Learned potentials made this structure. NEP89 quenched the two films, and PET-MAD relaxed them, and then, with every mass set to 25 u, melted the middle of the stack at 5000 K, held it at 3200 K for 4.5 ps, cooled it to 1400 K in 9 ps and then to 100 K, and relaxed it. r²SCAN at 500 eV (PAW, Γ point, dipole correction) then relaxed it for up to 12 steps, towards 0.12 eV/Å. Atoms tagged 0 stayed where the potentials put them, and those tagged 2 moved as one body. The undoped stacks' and crystalline oxides' values were calculated beforehand in the DFT code, with the same PAW files. A threshold shift is the vacuum step of a blank, which is the same stack with a layer of HfO₂, less this stack's.", "check_against_measurements": "This method missed its check: for six elements, differences between mean shifts were 0.32 V off, where 0.25 was allowed and predicting no change gives 0.44. That supports a large change's direction, and not its size. The other quantities are unchecked. No measured shift was compared for Ge. No measured shift was compared for Lu.", "limits": "There is no silicon channel, gate metal or fixed charge, and the layer was put at the interface by hand. The potentials have no explicit long-range electrostatics. PET-MAD's energies favour large dipoles more than r²SCAN's do, so it probably exaggerates differences between layers. The slab's free faces can set its gap. The melt's height is fixed by an assumed volume for each oxide, which the added thickness mostly repeats.", "note": "This is one small glass. Its step scatters from glass to glass by 0.6 to 1.2 V, depending on the layer, so only the mean of many is a prediction. A state's shares are as the DFT code divides it among the atoms, and another division would give other shares.", "zero_of_the_shifts": "The blank only adds HfO₂ to HfO₂, which should shift nothing, yet its vacuum step lies 0.26 ± 0.05 V from that of the stack with no layer, for an unknown cause. So the zero of these shifts is unsure by about that much, and those from the blank were mostly more negative than the measured ones. This layer's mean shift is negative from the blank and positive from the stack with no layer, so the calculation doesn't show which way it moves a threshold.", "threshold_shift_of_all_cells_V": {"mean": -0.256, "standard_error": 0.082, "cells": 127, "mean_from_the_stack_with_no_layer": 0.015}, "r2SCAN": {"vacuum_step_hafnia_less_silica_eV": -0.96, "slab_gap_eV": 3.851, "highest_filled_state_shares": {"Si": 0.01, "O": 0.91, "Hf": 0.0, "Ge": 0.0, "Lu": 0.07}, "lowest_empty_state_shares": {"Si": 0.0, "O": 0.39, "Hf": 0.61, "Ge": 0.0, "Lu": 0.0}, "threshold_shift_V": -0.667, "largest_force_left_eV_per_angstrom": 0.016, "dopants": {"Ge": {"effective_coordination_number": 3.98, "oxygen_bond_angstrom": 1.747, "share_of_its_oxygens_on_Si": 0.38, "share_of_its_oxygens_on_Hf": 0.25}, "Lu": {"effective_coordination_number": 4.87, "oxygen_bond_angstrom": 2.176, "share_of_its_oxygens_on_Si": 0.55, "share_of_its_oxygens_on_Hf": 0.41}}, "Si_O_Si_bridges": 41, "oxygens_on_one_Si": 14, "O_O_bonds": 0}, "structure_from_the_learned_potentials": {"cell_angstrom": [10.5, 10.5, 29.0], "elements": "Si Si O O Si O O Si O Si Si Si O O O O Si Si O O O O Si O O O O O Si O Si O O O O O Si O Si O Si O O O O O O O O O Si O Si Si Si Si O Si O O O O O Si Si O O O O O O Si O O O O O O Hf O O O O O Hf O O Hf O Hf O O Hf O O O Hf Hf O Hf Hf O O Hf O O O O Hf Hf O Hf Hf Hf O O O O Hf O O O O O O O Hf O Hf Hf O O Hf O O O O Hf Hf Hf O Hf O O Ge O Lu Ge O Lu O O O Lu O O O Lu O O Lu O O O Lu", "tags": "100111101110010111010010101001011010100111000111111010001110000100111010112212212112222221111121121222211212222121211112221111112122212121211122111111111111111111111", "positions_angstrom": [[6.663, 4.322, 12.279], [10.06, 7.42, 6.302], [2.42, 7.739, 7.44], [3.736, 7.658, 9.624], [1.266, 1.685, 14.981], [0.842, 3.522, 9.562], [6.086, 6.33, 9.584], [6.4, 3.985, 6.848], [5.158, 0.854, 13.234], [3.64, 4.989, 12.595], [8.184, 1.569, 12.249], [7.18, 6.887, 5.995], [9.618, 8.591, 7.354], [3.139, 5.443, 14.068], [2.889, 2.609, 8.364], [1.12, 9.044, 9.772], [1.038, 4.514, 10.826], [7.284, 5.173, 9.421], [6.654, 5.325, 5.906], [0.908, 6.144, 10.334], [2.307, 5.9, 5.644], [6.117, 7.909, 5.265], [4.56, 6.291, 10.123], [0.992, 3.598, 6.838], [4.18, 4.701, 9.862], [8.722, 7.001, 5.436], [9.207, 7.405, 11.512], [6.251, 1.048, 8.412], [8.091, 9.01, 7.718], [6.956, 4.223, 10.685], [3.432, 8.661, 8.29], [1.458, 0.864, 10.758], [0.224, 2.967, 14.941], [0.709, 1.144, 8.286], [10.084, 4.71, 11.615], [4.889, 4.062, 7.418], [9.766, 6.114, 10.769], [2.571, 5.163, 8.119], [4.986, 8.916, 5.89], [5.555, 10.18, 10.737], [1.475, 0.027, 9.293], [9.776, 1.804, 11.991], [0.806, 8.001, 5.398], [0.138, 6.085, 7.062], [6.625, 2.439, 6.267], [5.076, 2.993, 16.24], [7.619, 1.187, 10.778], [10.192, 1.042, 19.263], [3.984, 6.363, 11.684], [8.739, 5.855, 9.564], [5.003, 9.986, 12.349], [2.778, 10.134, 8.283], [0.513, 0.76, 12.096], [1.266, 2.675, 8.173], [3.678, 4.028, 8.484], [6.469, 0.862, 6.787], [5.903, 8.885, 13.135], [3.498, 2.682, 16.446], [7.378, 2.931, 12.809], [7.447, 4.266, 8.047], [7.717, 10.283, 6.731], [4.834, 8.659, 7.496], [3.55, 8.438, 5.203], [6.744, 0.229, 9.793], [1.484, 5.181, 6.893], [7.299, 7.582, 7.481], [2.302, 4.32, 11.838], [7.733, 9.536, 9.215], [7.949, 0.647, 13.545], [5.354, 0.035, 5.862], [3.487, 9.453, 12.112], [2.321, 7.546, 5.825], [5.42, 9.412, 18.052], [3.466, 1.578, 17.625], [3.723, 4.31, 23.746], [6.168, 7.804, 23.793], [7.395, 2.575, 18.169], [6.488, 6.052, 21.981], [7.605, 0.805, 22.261], [7.802, 5.843, 17.975], [3.767, 6.049, 21.785], [5.025, 4.121, 12.616], [2.763, 6.015, 18.269], [9.022, 9.552, 21.784], [7.605, 4.304, 22.267], [8.976, 7.805, 23.742], [3.722, 0.805, 23.736], [2.356, 7.802, 22.263], [6.163, 0.8, 23.786], [4.162, 6.028, 19.701], [2.615, 0.606, 20.135], [0.943, 0.819, 16.307], [9.167, 9.768, 19.661], [2.777, 9.472, 18.069], [8.97, 0.807, 23.738], [5.118, 0.927, 19.595], [1.653, 7.774, 18.17], [10.27, 6.052, 23.37], [0.188, 6.361, 18.59], [2.356, 4.304, 22.267], [5.021, 9.55, 23.365], [6.487, 2.555, 21.979], [1.242, 9.553, 21.983], [6.405, 4.346, 17.494], [1.732, 2.562, 18.876], [6.167, 4.3, 23.797], [7.817, 3.693, 15.738], [9.015, 2.558, 21.785], [5.019, 6.051, 23.373], [2.353, 0.804, 22.266], [3.766, 2.56, 21.786], [1.29, 4.469, 18.631], [7.608, 7.802, 22.267], [3.691, 2.45, 19.628], [1.237, 6.052, 21.976], [10.306, 4.245, 20.021], [5.282, 7.762, 19.945], [8.163, 7.782, 19.944], [8.956, 2.671, 19.564], [8.974, 4.31, 23.743], [3.769, 9.55, 21.78], [1.236, 2.553, 21.976], [7.838, 0.842, 20.115], [7.941, 9.644, 18.12], [2.701, 4.399, 20.196], [2.022, 7.209, 16.182], [1.468, 0.601, 18.251], [5.265, 6.273, 17.943], [10.269, 9.552, 23.372], [9.014, 5.869, 19.645], [0.918, 7.8, 23.793], [0.912, 0.804, 23.794], [5.018, 2.553, 23.372], [4.946, 4.008, 18.996], [0.917, 4.3, 23.793], [7.761, 4.318, 20.166], [3.726, 7.803, 23.735], [4.103, 9.515, 19.639], [10.267, 2.553, 23.37], [6.682, 7.816, 18.182], [10.005, 3.576, 17.666], [6.565, 0.648, 18.104], [6.492, 9.551, 21.973], [9.016, 6.055, 21.784], [9.861, 8.266, 12.881], [2.668, 4.077, 16.773], [6.218, 2.04, 14.582], [9.546, 3.771, 15.99], [2.829, 2.158, 15.07], [3.859, 5.87, 16.283], [1.234, 1.004, 13.515], [6.591, 0.595, 16.076], [10.446, 9.735, 12.172], [1.143, 6.11, 14.677], [9.792, 5.451, 15.442], [7.23, 5.574, 13.045], [6.933, 7.861, 16.173], [2.179, 8.135, 11.352], [0.926, 7.44, 13.091], [2.662, 7.78, 20.068], [7.109, 9.452, 14.694], [5.854, 5.316, 15.764], [0.294, 9.208, 18.627], [8.841, 8.135, 14.243], [7.672, 6.135, 15.029]]}, "structure_after_r2SCAN": {"cell_angstrom": [10.5, 10.5, 29.0], "elements": "Si Si O O Si O O Si O Si Si Si O O O O Si Si O O O O Si O O O O O Si O Si O O O O O Si O Si O Si O O O O O O O O O Si O Si Si Si Si O Si O O O O O Si Si O O O O O O Si O O O O O O Hf O O O O O Hf O O Hf O Hf O O Hf O O O Hf Hf O Hf Hf O O Hf O O O O Hf Hf O Hf Hf Hf O O O O Hf O O O O O O O Hf O Hf Hf O O Hf O O O O Hf Hf Hf O Hf O O Ge O Lu Ge O Lu O O O Lu O O O Lu O O Lu O O O Lu", "tags": "100111101110010111010010101001011010100111000111111010001110000100111010112212212112222221111121121222211212222121211112221111112122212121211122111111111111111111111", "positions_angstrom": [[6.692, 4.216, 12.189], [10.06, 7.42, 6.302], [2.42, 7.739, 7.44], [3.748, 7.636, 9.6], [1.31, 1.506, 14.797], [0.794, 3.496, 9.538], [6.125, 6.324, 9.592], [6.4, 3.985, 6.848], [5.169, 0.764, 13.081], [3.689, 4.877, 12.465], [8.206, 1.473, 12.175], [7.18, 6.887, 5.995], [9.618, 8.591, 7.354], [3.174, 5.241, 13.946], [2.889, 2.609, 8.364], [1.081, 9.005, 9.664], [1.035, 4.475, 10.789], [7.299, 5.15, 9.412], [6.654, 5.325, 5.906], [0.902, 6.1, 10.298], [2.307, 5.9, 5.644], [6.117, 7.909, 5.265], [4.594, 6.294, 10.109], [0.992, 3.598, 6.838], [4.211, 4.707, 9.838], [8.722, 7.001, 5.436], [9.178, 7.342, 11.477], [6.251, 1.048, 8.412], [8.091, 9.01, 7.718], [6.963, 4.126, 10.6], [3.432, 8.661, 8.29], [1.48, 0.807, 10.692], [0.316, 2.821, 14.706], [0.709, 1.144, 8.286], [10.118, 4.678, 11.636], [4.889, 4.062, 7.418], [9.766, 6.062, 10.76], [2.571, 5.163, 8.119], [4.986, 8.916, 5.89], [5.487, 10.113, 10.608], [1.46, -0.002, 9.24], [9.791, 1.725, 11.897], [0.806, 8.001, 5.398], [0.138, 6.085, 7.062], [6.625, 2.439, 6.267], [5.084, 2.799, 16.087], [7.597, 1.126, 10.726], [10.224, 0.754, 19.004], [4.007, 6.314, 11.66], [8.771, 5.786, 9.542], [4.96, 9.906, 12.213], [2.778, 10.134, 8.283], [0.497, 0.647, 11.979], [1.266, 2.675, 8.173], [3.678, 4.028, 8.484], [6.469, 0.862, 6.787], [5.851, 8.762, 12.942], [3.518, 2.439, 16.244], [7.414, 2.836, 12.719], [7.447, 4.266, 8.047], [7.717, 10.283, 6.731], [4.834, 8.659, 7.496], [3.55, 8.438, 5.203], [6.718, 0.187, 9.754], [1.484, 5.181, 6.893], [7.299, 7.582, 7.481], [2.335, 4.236, 11.726], [7.728, 9.508, 9.207], [7.971, 0.516, 13.439], [5.354, 0.035, 5.862], [3.431, 9.404, 11.998], [2.321, 7.546, 5.825], [5.469, 9.152, 17.827], [3.487, 1.299, 17.384], [3.783, 4.014, 23.463], [6.228, 7.508, 23.511], [7.444, 2.3, 17.926], [6.548, 5.756, 21.699], [7.665, 0.508, 21.979], [7.893, 5.601, 17.644], [3.827, 5.753, 21.503], [5.059, 4.006, 12.482], [2.837, 5.766, 18.008], [9.082, 9.256, 21.502], [7.665, 4.007, 21.985], [9.036, 7.508, 23.46], [3.782, 0.509, 23.454], [2.416, 7.505, 21.98], [6.223, 0.504, 23.504], [4.212, 5.736, 19.445], [2.654, 0.31, 19.862], [0.945, 0.639, 16.1], [9.21, 9.479, 19.38], [2.823, 9.19, 17.786], [9.029, 0.51, 23.455], [5.146, 0.658, 19.35], [1.691, 7.502, 17.908], [10.33, 5.756, 23.088], [0.25, 6.079, 18.34], [2.416, 4.007, 21.985], [5.081, 9.254, 23.082], [6.547, 2.258, 21.696], [1.302, 9.257, 21.701], [6.463, 4.081, 17.292], [1.757, 2.286, 18.648], [6.227, 4.003, 23.514], [7.862, 3.421, 15.52], [9.075, 2.261, 21.502], [5.078, 5.755, 23.09], [2.413, 0.508, 21.983], [3.826, 2.264, 21.504], [1.344, 4.198, 18.373], [7.668, 7.506, 21.984], [3.729, 2.174, 19.374], [1.297, 5.756, 21.694], [10.344, 3.968, 19.759], [5.319, 7.484, 19.679], [8.199, 7.493, 19.678], [9.019, 2.394, 19.285], [9.034, 4.014, 23.46], [3.829, 9.254, 21.498], [1.296, 2.257, 21.693], [7.876, 0.545, 19.835], [7.992, 9.355, 17.841], [2.745, 4.129, 19.921], [2.026, 6.929, 15.942], [1.504, 0.326, 18.012], [5.357, 5.952, 17.728], [10.328, 9.255, 23.09], [9.067, 5.589, 19.357], [0.978, 7.504, 23.51], [0.972, 0.508, 23.512], [5.078, 2.256, 23.089], [4.998, 3.717, 18.788], [0.976, 4.004, 23.511], [7.798, 4.052, 19.861], [3.785, 7.507, 23.453], [4.127, 9.236, 19.369], [10.327, 2.257, 23.087], [6.71, 7.555, 17.963], [10.046, 3.3, 17.418], [6.615, 0.377, 17.909], [6.552, 9.255, 21.691], [9.075, 5.758, 21.502], [9.862, 8.21, 12.824], [2.674, 3.814, 16.57], [6.262, 1.904, 14.457], [9.584, 3.54, 15.756], [2.881, 1.938, 14.85], [3.919, 5.619, 16.049], [1.246, 0.769, 13.378], [6.564, 0.395, 15.895], [10.396, 9.634, 11.993], [1.141, 5.868, 14.438], [9.813, 5.233, 15.258], [7.276, 5.487, 12.906], [6.842, 7.646, 15.945], [2.117, 8.082, 11.259], [0.922, 7.372, 13.006], [2.698, 7.506, 19.805], [7.053, 9.281, 14.532], [5.912, 5.047, 15.52], [0.337, 8.937, 18.359], [8.857, 8.039, 14.186], [7.712, 5.961, 14.922]]}, "run_times": ["melt and quench of 2 cells with the learned potential PET-MAD, 64 runs (165 atoms): 2,014 to 6,081 s each on 4 vCPUs (AMD EPYC, Intel Xeon).", "r²SCAN relaxation, 128 runs (165 atoms): 111 to 1,196 s each on 16 vCPUs (AMD EPYC, Intel Xeon).", "HSE06 single point, 4 runs (165 atoms): 721 to 975 s each on 16 vCPUs (AMD EPYC, Intel Xeon)."]}